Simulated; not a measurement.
{"formula": "Ag2CdSnSe2S2", "space_group": "C2", "property": "Mössbauer parameters", "of": {"nucleus": "119Sn"}, "method": {"name": "r²SCAN+rVV10", "program": "dft", "known_error": "In our tests its isomer shifts missed 27 measured ones by 0.12 mm/s on average, and its splittings were typically a quarter off, and too large for tin(II)."}, "notes": ["The parameters are for atoms at rest. Velocities are for the γ ray of 23.87 keV. The splitting has the sign of eQVzz, for the excited level's tabulated quadrupole moment Q of −132 mb (Stone, IAEA, INDC(NDS)-0833, 2021).", "The isomer shift is against CaSnO₃ or SnO₂, from the density at the nucleus by a straight line that is fitted to the measured shifts of 27 sites. How well it ranks similar crystals hasn't been tested.", "Spin–orbit coupling is left out, which can move the gradients at and beside Sn. In our tests it moved some heavy elements' by next to nothing, and Bi's in Bi₂Se₃ by over half.", "Where the asymmetry is near 1, the signs and Vzz's axis say little.", "The remaining notes are on the crystal's structure and ground state.", "r²SCAN+rVV10 puts Cu's and Ag's filled d levels too high, so such a compound's gap is typically 0.6 to 1.1 eV too narrow, and can close."], "values": {"sites": {"Sn": {"isomer_shift_mm_per_s": 1.55, "quadrupole_splitting_mm_per_s": -0.05, "Vzz_1e21_V_per_m2": 0.59, "asymmetry": 0.83, "Vzz_axis": "along a"}}}, "structure": {"cell": {"a": 13.42, "b": 5.813, "c": 5.84, "beta": 115.35}, "sites": [["Ag", "4c", 0.2498, 0, 0.2867], ["Cd", "2a", 0, 0.5089, 0], ["Sn", "2b", 0, 0.0143, 0.5], ["Se", "4c", 0.1295, 0.7674, 0.867], ["S", "4c", 0.1168, 0.2491, 0.372]], "relaxed_in": "r²SCAN+rVV10", "starting_structure": "a calculated one from the Open Quantum Materials Database"}, "ground_state": {"method": "r²SCAN+rVV10", "program": "dft", "energy_above_hull_meV_per_atom": 20, "magnetic_order": "none"}, "notes_on_the_results": {"notes": ["By Löwdin's projections, Sn's valence shell holds 1.23 s and 1.99 p electrons, of which the p orbital along the axis of Vzz holds 0.64 electrons, and the two across it 0.68 each on average. These counts move charge from anions to cations, so they compare only between sites with like neighbours, and to about 0.03 electron. In our tests an imbalance of under 0.2 electron followed the gradient poorly. In a few test crystals an s electron was worth about +3.6 mm/s of shift, and a p electron −0.4."]}, "run_times": {"this_property": ["r²SCAN+rVV10 single point with electric field gradients (8 atoms, 200 k-points): 30 s on 4 vCPUs (AMD EPYC).", "r²SCAN+rVV10 single point (8 atoms, 200 k-points): 29 s on 4 vCPUs (AMD EPYC).", "Together these used 3.9 vCPU-minutes."]}}